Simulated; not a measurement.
{"formula": "Ca2MgWO6", "space_group": "P2_1/c", "property": "point defect", "of": {"defect": "N on O's site", "site": ["O", "4e", 0.2589, 0.7162, 0.4509]}, "method": {"name": "r²SCAN supercell at one k-point, searched from several starting structures in PBEsol, corrected for its size, and set against HSE06's band edges", "program": "VASP 6.6.1, with our DFT code for the band edges and the permittivity, and pydefect 0.10.1 for the correction", "known_error": "Twenty-four acceptors' levels were 0.26 eV from measured ones on average, and mostly too deep; formation energies were 0.5 eV off for Schottky and Frenkel pairs, nearly all in halides, and a like calculation of neutral oxygen vacancies was 0.8 eV off."}, "notes": ["No charge more positive than +3 was calculated, though it may reach one, so a level may be missing, and the formation energy too high. Only the nearest neighbours are listed, so longer bonds may be left out. In such a compound of W, HSE06's gap may be too wide as well as too narrow, and the levels' depths err with it. The edges' error also passes into the formation energies of charged states, and of those with a shallow or localised carrier.", "The remaining notes are on the crystal's structure and ground state.", "In a wide-gap oxide of Ti, V, Nb, Ta, Mo or W, the gap in r²SCAN is typically 0 to 15% below the measured edge of absorption, by our tests."], "caution": "Some of these results are doubtful; see the notes after them.", "structure": {"cell": {"a": 5.402, "b": 5.556, "c": 9.396, "beta": 124.95}, "sites": [["Ca", "4e", 0.2362, 0.0509, 0.7478], ["Mg", "2a", 0, 0, 0], ["W", "2d", 0.5, 0, 0.5], ["O", "4e", 0.17, 0.1953, 0.4563], ["O", "4e", 0.2589, 0.7162, 0.4509], ["O", "4e", 0.3483, 0.0276, 0.2595]], "relaxed_in": "r²SCAN", "starting_structure": "a measured one from the Crystallography Open Database"}, "values": {"host_band_gap_eV": 4.85, "stable_charges": [3, 2, 0, -1], "further_charges_may_be_stable": true, "transition_levels": [{"charges": "+3/+2", "above_valence_band_eV": 1.1, "below_conduction_band_eV": 3.75}, {"charges": "+2/0", "above_valence_band_eV": 1.89, "below_conduction_band_eV": 2.96}, {"charges": "0/-1", "above_valence_band_eV": 1.97, "below_conduction_band_eV": 2.88}], "formation_energy_with_fermi_level_at_valence_band_top_eV": {"+3": -2.31, "+2": -1.21, "+1": 0.79, "0": 2.56, "-1": 4.53}, "formation_energy_with_fermi_level_in_mid_gap_eV": 2.11, "growth_for_these_energies": {"favours_the_defect": "most", "chemical_potentials_from_elements_at_0_K_eV": {"N": -1.03, "O": -3.73}, "in_equilibrium_with": ["N₂ gas at 1000 K and 1 bar", "elemental W", "solid MgO from the Materials Project", "solid Ca₃WO₆ from the Materials Project"]}, "unpaired_electrons": {"+3": 0, "+2": 1, "0": 1, "-1": 0}, "capture_of_a_carrier": {"charge_before": 0, "captures": "electron", "zero_phonon_line_eV": 2.88, "relaxation_energy_eV": 1.45, "mean_phonon_energy_meV": 56, "huang_rhys_factor": 25.8, "classical_barrier_to_nonradiative_capture_eV": 0.35, "emission_peak_if_radiative_eV": 1.43, "emission_width_at_300_K_eV": 0.75}}, "ground_state": {"method": "r²SCAN", "program": "our DFT code", "energy_above_hull_meV_per_atom": 0, "magnetic_order": "none"}, "notes_on_the_results": {"notes": ["Charges from +3 to −1 were calculated, in a supercell of 80 atoms whose images lie 10.8 Å apart. There, at one mean-value k-point, away from Γ, VASP relaxed 20 defect structures with PBEsol, and then, with r²SCAN, the best at each charge that the defect held. A relaxation stops, often at its first step in the second functional, once it is predicted to gain under 4 meV more in the first or 8 meV in the second, and that gain is counted. One that runs out of steps may have up to 50 meV left. The size correction (after Kumagai and Oba) uses a static permittivity of 18 to 21 by axis. Of three sites it is on the one that is lowest at a charge of −1, by 0.01 and 0.07 eV in PBEsol. Its other charges were started only there, and on another site its levels may differ.", "Aligned by the mean electrostatic potential, HSE06's valence-band top lies 0.74 eV below r²SCAN's, and its conduction-band bottom 0.39 eV above r²SCAN's, whose gap is 3.72 eV with the supercell's settings. These values leave out spin–orbit coupling, which narrows the ground state's gap by 0.08 eV. Unless it is said below, a deep level stays put while those edges move, so its depth changes by that edge's shift.", "The level (+2/0) takes more than one electron at once (negative U), and there the charge +1 lies 0.11 eV higher.", "At a charge of −1, it has 1 W at 1.80 Å, 1 Mg at 2.09 Å and 1 Ca at 2.40 Å, where O had 1 W at 1.93 Å, 1 Mg at 2.09 Å and 1 Ca at 2.36 Å. At a charge of 0, with one unpaired electron and 62% of the atoms' spin on one N, it has 1 W at 1.96 Å, 1 Mg at 2.13 Å and 1 Ca at 2.47 Å, where O had 1 W at 1.93 Å, 1 Mg at 2.09 Å and 1 Ca at 2.36 Å. At a charge of +2, with one unpaired electron and 59% of the atoms' spin on one N, it has 1 O at 1.36 Å, 1 W at 2.01 Å and 1 Ca at 2.44 Å, where O had 1 W at 1.93 Å, 1 Mg at 2.09 Å and 1 Ca at 2.36 Å (of which 1 Mg is now 3.31 Å away), and lies 1.3 Å off the site. At a charge of +3, it has 2 O at 1.41 to 1.50 Å, 1 W at 1.98 Å and 1 Ca at 2.42 Å, where O had 1 W at 1.93 Å, 1 Mg at 2.09 Å and 1 Ca at 2.36 Å (of which 1 Mg is now 3.65 Å away), and lies 1.5 Å off the site.", "At a charge of 0 the defect can capture an electron from the conduction-band bottom, which frees 2.88 eV. The atoms then move, by 3.0 amu^½ Å in mass-weighted distance, and give 1.45 eV to phonons, so the emission peaks at 1.43 eV. Of that relaxation, 0.37 eV is the correction for the cell's size, mostly for the ions' polarisation beyond it. The motion and its forces are only those within the cell. By the forces that set off that motion, the phonons' mean energy is 56 meV, and so the Huang–Rhys factor is 26. That makes the band 0.67 eV wide at half its height in the cold, and 0.75 eV at 300 K. The two states' parabolas cross 0.35 eV up, which is the classical barrier to capture without light. Any error in HSE06's gap passes into these energies. Stiff modes rule the phonons' mean energy, so the Huang–Rhys factor is a lower bound. The electron is taken from its band's edge, though by this method it first traps itself in this crystal, by 0.54 eV, which would lower the zero-phonon line by as much. In our tests in GaN, this method's emission peaks were 0.15 to 0.9 eV too low.", "N₂ and O₂ are taken as no richer than at 1000 K and 1 bar, and all else is at 0 K. With the Fermi level less than 0.77 eV above the valence-band top, or less than 0.32 eV below the conduction-band bottom, its energy is below zero, so it would form until it had pushed the Fermi level back."]}, "run_times": {"this_property": ["Our DFT code, r²SCAN single point (20 atoms, 36 k-points): 10 s on 4 vCPUs (AMD EPYC).", "Our DFT code, HSE06 single point with band energies (20 atoms, 24 k-points, bands at 4 k-points): 66 s on 16 vCPUs (AMD EPYC).", "Our DFT code, r²SCAN single point with band energies (20 atoms, 90 k-points, bands at 4 k-points): 12 s on 4 vCPUs (AMD EPYC).", "Our DFT code, r²SCAN DFPT Γ-point phonons, permittivity and Born charges with their ground state (20 atoms, 36 k-points, further k-points of its own for the field's response): 56 s on 16 vCPUs (AMD EPYC).", "pydefect, finite-size charge corrections, 24 runs: 1 to 4 s each on 4 vCPUs, summing to 58 s.", "Its runs, timed or not, include those on the perfect crystal, and any on an element, but not those behind its hull of competing phases."]}}